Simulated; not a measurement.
{"formula": "Tl3Sc3USe8", "space_group": "R-3m", "property": "refractive index and optical absorption", "method": {"name": "r²SCAN+rVV10 by independent particles, moved to HSE06's gap, without excitons, local fields, phonons or spin–orbit coupling", "program": "dft", "known_error": "We have no test on magnets, and in our tests on 54 other crystals with direct gaps over 1.2 eV, it missed the refractive index measured below the gap by 3% on average."}, "notes": ["Spin–orbit coupling, which is left out, splits a partly filled f shell, and may change the gap and this spectrum markedly.", "The onsets share the error of HSE06's gap. We have no test on such magnets, and in our tests on four magnetic dioxides of actinides HSE06 missed the measured gap by 0.3 eV on average.", "The remaining notes are on the crystal's structure and ground state.", "A partly filled 5f shell has several states in r²SCAN, and a calculation can end in one that is up to 0.1 eV per atom above the lowest, with another gap and another ranking of the magnetic orders.", "The ground state's moments on uranium are the spins alone, without the orbital moments that spin–orbit coupling brings. The real moments on uranium, and their order, may be quite different, or they may vanish.", "r²SCAN puts the filled 5f levels of uranium too high and the empty ones too low, so the real gap may be much wider than r²SCAN's.", "r²SCAN+rVV10 can choose the wrong magnetic order, or give one to a crystal that really has none."], "caution": "Some of these results are doubtful; see the notes after them.", "values": {"refractive_index_at_long_wavelengths": 2.75, "electronic_permittivity": 7.56, "refractive_index_at_589_nm": 3.13, "refractive_index_at_589_nm_by_polarisation": {"across c": 3.17, "along c": 3.05}, "birefringence_at_long_wavelengths": 0.031, "birefringence_at_589_nm": 0.187, "abbe_number": null, "onset_of_direct_absorption_at_1_per_μm_eV": 1.64, "onset_above_band_gap_eV": 0.27, "onset_of_direct_absorption_at_10_per_μm_eV": 3.07, "direct_absorption_at_589_nm_per_μm": 2.9, "efficiency_of_an_ideal_solar_cell_0.5_μm_thick_by_direct_absorption_percent": 19.4}, "structure": {"cell": {"a": 7.925, "c": 22.997}, "sites": [["Tl", "9d", 0.5, 0, 0.5], ["Sc", "9e", 0.5, 0, 0], ["U", "3a", 0, 0, 0], ["Se", "6c", 0, 0, 0.2684], ["Se", "18h", 0.1603, 0.8397, 0.5997]], "relaxed_in": "r²SCAN+rVV10", "starting_structure": "a calculated one from the Alexandria database"}, "ground_state": {"method": "r²SCAN+rVV10", "program": "dft", "energy_above_hull_meV_per_atom": 15, "magnetic_order": "antiferromagnetic", "kind_of_order_is_decided_in_this_method": false}, "notes_on_the_results": {"notes": ["Every transition is moved up by 0.73 eV, which makes the least direct gap 1.62 eV, as in HSE06. The band gap in HSE06 is 1.37 eV, and without phonons nothing is absorbed between the two.", "The transition across r²SCAN+rVV10's least direct gap is forbidden or nearly so: its Kane energy 2|p|²/m is under 0.01 eV. The first transition at that point whose mean Kane energy is 1 eV or more lies 1.84 eV higher.", "Some polarisation reaches 1 per μm at 1.63 eV, and at 2.07 eV all of them do, a spread of 0.44 eV. By axis, it is first reached at 1.63 eV across c and 2.03 eV along c. In between, the strongest absorption falls back to 0.22 per μm, at 1.80 eV.", "Up to 9 eV, the mean ε₂, smoothed by 0.1 eV, has peaks of 10 at 3.8 eV and 12 at 5.1 eV.", "Light of 589 nm lies above the direct gap, so the index there is the real part of a complex one, which we haven't tested and which can change fast with the wavelength. The mean index rises by 0.1684 from 656 to 486 nm, for an Abbe number of 12.7, which doesn't count, since the crystal absorbs at or near those wavelengths.", "Sunlight (AM1.5G) offers 34.2 mA/cm² above the band gap of 1.37 eV, of which a film 500 nm thick on a mirror, with no reflection at its front, absorbs 19.9 by direct transitions. With only the radiative loss of a perfect absorber with that gap, a film's efficiency would be 19.4%.", "In a magnet one shift for all transitions is crude, and those within an ion's own shell, which colour many such crystals, are missing. Its magnetic order, with its orbitals, has less symmetry than the given structure, and so adds to any difference between polarisations. Domains, or warmth, would average that part out. With Tl and uranium, spin–orbit coupling could lower the edge by anything from almost nothing to about 1.2 eV, and no value from this spectrum is corrected for that. If p, d or f levels of Tl and uranium form a band edge, spin–orbit coupling mixes them, which can brighten a weak or forbidden transition, though not one that parity forbids, and can shrink the spread between polarisations. r²SCAN+rVV10 misplaces the f levels of uranium, so the transitions from or to them are unreliable.", "The order of its spins splits polarisations that the given structure makes alike, so the spread of the onsets is unsure, and the birefringence may owe something to that order.", "The remaining notes are on the crystal's structure and ground state.", "The magnetic order is undecided, since the states that were compared may fill their orbitals differently.", "A distortion to a lower symmetry strains the crystal by up to 0.3%, which is averaged out in the structure that is given.", "The ground state's band edges weren't searched for again with spin–orbit coupling, so its gap with that may be too wide."]}, "run_times": {"this_property": ["HSE06 single point with band energies, with its SCF unconverged, 2 runs (30 atoms, 12 k-points, bands at 6 k-points, spin-polarised): 10 to 13 min each on 32 vCPUs (Intel Xeon).", "PBEsol+U single point, 2 runs (30 atoms, 4 k-points, spin-polarised): 53 s to 21 min each on 4 vCPUs (Intel Xeon).", "PBEsol+U search for the lowest filling of the orbitals (30 atoms, 4 k-points, spin-polarised, light settings): 12 min on 4 vCPUs (Intel Xeon).", "HSE06 single point with band energies (30 atoms, 12 k-points, bands at 6 k-points, spin-polarised): 2.3 h on 32 vCPUs (Intel Xeon).", "r²SCAN+rVV10 single point with independent-particle optics, with its SCF unconverged, 2 runs (30 atoms, 60 k-points, spin-polarised): 5.0 min (1 k-point for the optics, 100 empty bands) and 6.2 min (202 empty bands) on 16 vCPUs (AMD EPYC).", "r²SCAN+rVV10 single point with independent-particle optics, 2 runs (30 atoms, 60 k-points, spin-polarised): 29 min (1 k-point for the optics, 100 empty bands) and 2.2 h (202 empty bands, k·p interpolation between the k-points) on 32 vCPUs (Intel Xeon).", "Together these used 178 vCPU-hours."]}}